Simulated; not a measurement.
{"formula": "ZrTiIr2Bi2", "space_group": "Pm", "property": "electric field gradients and quadrupole couplings", "method": {"name": "r²SCAN", "program": "dft", "known_error": "These runs use's own PAW data, which differ from the ground state's."}, "notes": ["Spin–orbit coupling is left out, which can move the gradients at and beside Ir and Bi. In our tests it moved some heavy elements' by next to nothing, and Bi's in Bi₂Se₃ by over half."], "caution": "Some of these results are doubtful; see the notes after them.", "values": {"sites": {"Zr1": {"Vzz_1e21_V_per_m2": -0.74, "asymmetry": 0.49, "isotope": "91Zr", "quadrupole_coupling_size_MHz": 3.13, "highest_NQR_line_MHz": 0.902}, "Zr2": {"Vzz_1e21_V_per_m2": -0.62, "asymmetry": 0.75, "isotope": "91Zr", "quadrupole_coupling_size_MHz": 2.62, "highest_NQR_line_MHz": 0.722}, "Zr3": {"Vzz_1e21_V_per_m2": 0.56, "asymmetry": 0.99, "isotope": "91Zr", "quadrupole_coupling_size_MHz": 2.37, "highest_NQR_line_MHz": 0.627}, "Zr4": {"Vzz_1e21_V_per_m2": 0.43, "asymmetry": 0.92, "isotope": "91Zr", "quadrupole_coupling_size_MHz": 1.83, "highest_NQR_line_MHz": 0.49}, "Ti1": {"Vzz_1e21_V_per_m2": -0.24, "asymmetry": 0.64, "isotope": "49Ti", "quadrupole_coupling_size_MHz": 1.44, "highest_NQR_line_MHz": 0.295}, "Ti2": {"Vzz_1e21_V_per_m2": 0.37, "asymmetry": 0.12, "isotope": "49Ti", "quadrupole_coupling_size_MHz": 2.2, "highest_NQR_line_MHz": 0.472}, "Ti3": {"Vzz_1e21_V_per_m2": -0.44, "asymmetry": 0.88, "isotope": "49Ti", "quadrupole_coupling_size_MHz": 2.6, "highest_NQR_line_MHz": 0.511}, "Ti4": {"Vzz_1e21_V_per_m2": -0.29, "asymmetry": 0.5, "isotope": "49Ti", "quadrupole_coupling_size_MHz": 1.72, "highest_NQR_line_MHz": 0.358}, "Ir1": {"Vzz_1e21_V_per_m2": -4.64, "asymmetry": 0.15, "isotope": "191Ir", "quadrupole_coupling_size_MHz": 91.6, "highest_NQR_line_MHz": 46.0}, "Ir2": {"Vzz_1e21_V_per_m2": -0.69, "asymmetry": 0.18, "isotope": "191Ir", "quadrupole_coupling_size_MHz": 13.6, "highest_NQR_line_MHz": 6.86}, "Ir3": {"Vzz_1e21_V_per_m2": -4.6, "asymmetry": 0.16, "isotope": "191Ir", "quadrupole_coupling_size_MHz": 90.8, "highest_NQR_line_MHz": 45.6}, "Ir4": {"Vzz_1e21_V_per_m2": -6.12, "asymmetry": 0.7, "isotope": "191Ir", "quadrupole_coupling_size_MHz": 121, "highest_NQR_line_MHz": 65.1}, "Ir5": {"Vzz_1e21_V_per_m2": 5.66, "asymmetry": 0.12, "isotope": "191Ir", "quadrupole_coupling_size_MHz": 112, "highest_NQR_line_MHz": 55.9}, "Ir6": {"Vzz_1e21_V_per_m2": -5.58, "asymmetry": 0.88, "isotope": "191Ir", "quadrupole_coupling_size_MHz": 110, "highest_NQR_line_MHz": 61.8}, "Ir7": {"Vzz_1e21_V_per_m2": -4.41, "asymmetry": 0.01, "isotope": "191Ir", "quadrupole_coupling_size_MHz": 87.0, "highest_NQR_line_MHz": 43.5}, "Ir8": {"Vzz_1e21_V_per_m2": -5.64, "asymmetry": 0.84, "isotope": "191Ir", "quadrupole_coupling_size_MHz": 111, "highest_NQR_line_MHz": 61.9}, "Bi1": {"Vzz_1e21_V_per_m2": -7.44, "asymmetry": 0.24, "Vzz_axis": "at 28° to its shortest bond (to Ir)", "isotope": "209Bi", "quadrupole_coupling_size_MHz": 75.9, "highest_NQR_line_MHz": 12.6}, "Bi2": {"Vzz_1e21_V_per_m2": -10.1, "asymmetry": 0.4, "Vzz_axis": "at 55° to its shortest bond (to Ir)", "isotope": "209Bi", "quadrupole_coupling_size_MHz": 103, "highest_NQR_line_MHz": 16.9}, "Bi3": {"Vzz_1e21_V_per_m2": 6.12, "asymmetry": 0.37, "Vzz_axis": "towards a neighbouring Ir", "isotope": "209Bi", "quadrupole_coupling_size_MHz": 62.4, "highest_NQR_line_MHz": 10.3}, "Bi4": {"Vzz_1e21_V_per_m2": 5.57, "asymmetry": 0.97, "Vzz_axis": "along b", "isotope": "209Bi", "quadrupole_coupling_size_MHz": 56.8, "highest_NQR_line_MHz": 8.72}, "Bi5": {"Vzz_1e21_V_per_m2": 5.06, "asymmetry": 0.55, "Vzz_axis": "at 54° to its shortest bond (to Ir)", "isotope": "209Bi", "quadrupole_coupling_size_MHz": 51.6, "highest_NQR_line_MHz": 8.39}, "Bi6": {"Vzz_1e21_V_per_m2": 7.13, "asymmetry": 0.16, "Vzz_axis": "towards a neighbouring Ir", "isotope": "209Bi", "quadrupole_coupling_size_MHz": 72.8, "highest_NQR_line_MHz": 12.1}, "Bi7": {"Vzz_1e21_V_per_m2": 10.8, "asymmetry": 0.01, "Vzz_axis": "at 53° to its shortest bond (to Ir)", "isotope": "209Bi", "quadrupole_coupling_size_MHz": 110, "highest_NQR_line_MHz": 18.4}, "Bi8": {"Vzz_1e21_V_per_m2": 5.96, "asymmetry": 0.9, "Vzz_axis": "at 81° to its shortest bond (to Ir)", "isotope": "209Bi", "quadrupole_coupling_size_MHz": 60.8, "highest_NQR_line_MHz": 9.43}}}, "structure": {"cell": {"a": 8.989, "b": 4.499, "c": 13.483, "beta": 109.46}, "sites": [["Zr", "1a", 0, 0, 0], ["Zr", "1a", 0.2502, 0, 0.501], ["Zr", "1a", 0.5015, 0, 0], ["Zr", "1b", 0.3767, 0.5, 0.2512], ["Ti", "1a", 0.7536, 0, 0.5036], ["Ti", "1b", 0.1247, 0.5, 0.75], ["Ti", "1b", 0.6269, 0.5, 0.75], ["Ti", "1b", 0.8771, 0.5, 0.2538], ["Ir", "1a", 0.0608, 0, 0.6283], ["Ir", "1a", 0.3147, 0, 0.1255], ["Ir", "1a", 0.5683, 0, 0.6267], ["Ir", "1a", 0.8142, 0, 0.1296], ["Ir", "1b", 0.1828, 0.5, 0.3753], ["Ir", "1b", 0.4378, 0.5, 0.8705], ["Ir", "1b", 0.6947, 0.5, 0.3798], ["Ir", "1b", 0.9348, 0.5, 0.8715], ["Bi", "1a", 0.1233, 0, 0.2509], ["Bi", "1a", 0.3757, 0, 0.7486], ["Bi", "1a", 0.6315, 0, 0.2556], ["Bi", "1a", 0.8749, 0, 0.7498], ["Bi", "1b", 0.2494, 0.5, 0.9965], ["Bi", "1b", 0.5049, 0.5, 0.5027], ["Bi", "1b", 0.751, 0.5, 0.0014], ["Bi", "1b", 0.9999, 0.5, 0.5044]], "relaxed_in": "r²SCAN", "starting_structure": "a calculated one from the Open Quantum Materials Database"}, "ground_state": {"method": "r²SCAN", "program": "dft", "energy_above_hull_meV_per_atom": 48, "magnetic_order": "none"}, "notes_on_the_results": {"notes": ["The gradients are for atoms at rest. Vzz is the tensor's principal value of largest size. A coupling is the size of eQVzz/h, for the isotope's tabulated quadrupole moment Q (Stone, IAEA, INDC(NDS)-0833, 2021, and for Bi arXiv:2503.19488). A site's number counts its element's sites in the structure's order.", "By Löwdin's projections in the DFT code, Bi1's p orbital along the axis of Vzz holds 1.21 electrons, and the two across it 1.20 each on average; Bi2's p orbital along the axis of Vzz holds 1.20 electrons, and the two across it 1.20 each on average; Bi7's p orbital along the axis of Vzz holds 1.20 electrons, and the two across it 1.20 each on average. These counts move charge from anions to cations, so they compare only between sites with like neighbours, and to about 0.03 electron. In our tests an imbalance of under 0.2 electron followed the gradient poorly.", "The gradient at Ir1, Ir2, Ir3, Ir4, Ir5, Ir6, Ir7 and Ir8 is less sure than the known error says.", "Where the asymmetry is near 1, Vzz's sign and axis say little.", "The remaining notes are on the crystal's structure and ground state.", "The ground state's band edges weren't searched for again with spin–orbit coupling, so its gap with that may be too wide.", "Spin–orbit coupling narrows the gap in r²SCAN little, if at all. In our tests on such compounds of Pb, Bi or Po, that gap was typically 20 to 30% narrower than HSE06's, which may itself be too wide."]}, "run_times": {"this_property": ["r²SCAN single point with electric field gradients (24 atoms, 72 k-points): 87 s on 4 vCPUs (Intel Xeon).", "r²SCAN single point (24 atoms, 72 k-points): 1.7 min on 16 vCPUs (Intel Xeon).", "Together these used 33 vCPU-minutes."]}}